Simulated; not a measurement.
{"formula": "Ba8Pd2Ag", "space_group": "C2/m", "property": "electric field gradients and quadrupole couplings", "method": {"name": "r²SCAN", "program": "our DFT code", "known_error": "These runs use our DFT code's usual PAW data, as the ground state did."}, "notes": ["The gradients are for atoms at rest. Vzz is the tensor's principal value of largest size. A coupling is the size of eQVzz/h, for the isotope's tabulated quadrupole moment Q (Stone, IAEA, INDC(NDS)-0833, 2021). A site's number counts its element's sites in the structure's order.", "The gradients are those of the magnetic state, whose order, uneven filling of the orbitals or slight distortion can give a site a gradient or an asymmetry that the structure's symmetry forbids. Where it makes a site's atoms differ, the largest is given. An NQR line leaves out the hyperfine field of that order, which would split it."], "caution": "Some of these results are doubtful; see the notes after them.", "values": {"sites": {"Ba1": {"Vzz_1e21_V_per_m2": -9.72, "asymmetry": 0.28, "Vzz_axis": "at 12° to its shortest bond (to Pd)", "isotope": "137Ba", "quadrupole_coupling_size_MHz": 55.5, "highest_NQR_line_MHz": 28.1}, "Ba2": {"Vzz_1e21_V_per_m2": -6.59, "asymmetry": 0.72, "Vzz_axis": "along c (towards a neighbouring Pd)", "isotope": "137Ba", "quadrupole_coupling_size_MHz": 37.6, "highest_NQR_line_MHz": 20.4}, "Ba3": {"Vzz_1e21_V_per_m2": -7.66, "asymmetry": 0.26, "Vzz_axis": "at 26° to its shortest bond (to Pd)", "isotope": "137Ba", "quadrupole_coupling_size_MHz": 43.7, "highest_NQR_line_MHz": 22.1}, "Pd": {"Vzz_1e21_V_per_m2": -5.27, "asymmetry": 0.28, "isotope": "105Pd", "quadrupole_coupling_size_MHz": 84.1, "highest_NQR_line_MHz": 24.8}, "Ag": {"Vzz_1e21_V_per_m2": 4.16, "asymmetry": 0.74}}}, "structure": {"cell": {"a": 14.626, "b": 11.367, "c": 6.784, "beta": 91.87}, "sites": [["Ba", "4i", 0.1779, 0, 0.7293], ["Ba", "4i", 0.3939, 0, 0.255], ["Ba", "8j", 0.1124, 0.2267, 0.2376], ["Pd", "4i", 0.3902, 0, 0.7556], ["Ag", "2a", 0, 0, 0]], "relaxed_in": "r²SCAN", "starting_structure": "a calculated one from the Alexandria database"}, "ground_state": {"method": "r²SCAN", "program": "our DFT code", "energy_above_hull_meV_per_atom": 59, "magnetic_order": "ferromagnetic", "kind_of_order_is_decided_in_this_method": false}, "notes_on_the_results": {"notes": ["The gradient at Pd is what is left of large parts that cancel. In our repeats of gradients over 0.3 × 10²¹ V/m² that passed our other checks, our DFT code's and VASP's sizes differed by over a quarter at 3 of 36 sites of Pd.", "At Pd and Ag, a coarser mesh of k-points may change the gradient by up to a quarter, or by 0.04 × 10²¹ V/m² where it is small.", "The remaining notes are on the crystal's structure and ground state.", "The magnetic order is undecided, since no order with opposed spins was tried. DFT often gives a metal weak moments that the real one lacks, so this one's may not be real."]}, "run_times": {"this_property": ["Our DFT code, r²SCAN single point with electric field gradients (11 atoms, 336 k-points, spin-polarised): 4.1 min on 16 vCPUs (Intel Xeon).", "Our DFT code, r²SCAN single point with electric field gradients on a coarser k-mesh as a check (11 atoms, 180 k-points, spin-polarised): 3.8 min on 16 vCPUs (Intel Xeon).", "Together these used 2.1 vCPU-hours."]}}